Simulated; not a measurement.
{"formula": "Cs2Ba2PuO6", "space_group": "C2/m", "property": "effective masses", "method": {"name": "r²SCAN without spin–orbit coupling or phonons, as the bare bands' conductivity masses, averaged over each edge's carriers at 300 K", "program": "The DFT code and BoltzTraP2 26.3.1"}, "notes": ["A carrier's mass is the harmonic mean over directions.", "The distance to the next band is the least at one k-point, among the states within 0.1 eV of the edge.", "The masses are averaged over magnetic domains.", "A density-of-states mass is that of one band with both spins which would hold as many carriers.", "The moments are held in their order, which a real crystal may have lost at 300 K. Another order, even of nearly the same energy, can halve or double a heavy mass.", "In reality an actinide's 5f bands are much changed by spin–orbit coupling and by correlation, which are left out, so the figures for any edge that is made of them are only a rough guide.", "Coordinates of k are in the reciprocal axes of the conventional cell.", "The remaining notes are on the crystal's structure and ground state.", "A partly filled 5f shell has several states in r²SCAN, and a calculation can end in one that is up to 0.1 eV per atom above the lowest, with another gap and another ranking of the magnetic orders.", "r²SCAN puts the filled 5f levels of plutonium too high and the empty ones too low, so the real gap may be much wider than r²SCAN's, as it was by 1.5 to 2 eV in our tests of three dioxides.", "r²SCAN can choose the wrong magnetic order, or give one to a crystal that really has none."], "caution": "Some of these results are doubtful; see the notes after them.", "values": {"electron_mass_mₑ": 26, "electron_masses_by_direction_mₑ": {"at 5° from a": 16, "at 5° from the normal to the ab plane": 34, "along b": 48}, "electron_density_of_states_mass_mₑ": 10, "effective_density_of_conduction_states_at_300_K_per_cm3": 8.5e+20, "conduction_bottom_at": "Γ", "distance_to_the_next_conduction_band_of_its_spin_eV": 0.0, "distance_to_the_conduction_bottom_of_the_other_spin_eV": 0.63, "hole_mass_mₑ": 22, "hole_masses_by_direction_mₑ": {"along b": 18, "at 12° from a": 21, "at 12° from the normal to the ab plane": 29}, "hole_density_of_states_mass_mₑ": 9.9, "effective_density_of_valence_states_at_300_K_per_cm3": 7.8e+20, "valence_top_at": "near k = (0.36, 0.87, −0.4)", "distance_to_the_next_valence_band_of_its_spin_eV": 0.77, "distance_to_the_valence_top_of_the_other_spin_eV": 1.3}, "structure": {"cell": {"a": 6.683, "b": 11.17, "c": 7.17, "beta": 106.17}, "sites": [["Cs", "4g", 0, 0.1679, 0], ["Ba", "4h", 0, 0.3379, 0.5], ["Pu", "2c", 0, 0, 0.5], ["O", "4i", 0.2038, 0, 0.3258], ["O", "8j", 0.1802, 0.1376, 0.6597]], "relaxed_in": "r²SCAN", "starting_structure": "a calculated one from the Alexandria database"}, "ground_state": {"method": "r²SCAN", "program": "dft", "energy_above_hull_meV_per_atom": 41, "magnetic_order": "ferromagnetic", "kind_of_order_is_decided_in_this_method": false}, "notes_on_the_results": {"notes": ["HSE06 puts the conduction bottom at zone-boundary point k = (0, 1, 0), so the electrons' masses may differ from these.", "HSE06 puts the valence top at zone-boundary point k = (0, 1, 0), so the holes' masses may differ from these.", "The gap of these bands, 0.94 eV, is well under HSE06's, 2.67, so their edges may be other states than the real ones, or have other shapes.", "The remaining notes are on the crystal's structure and ground state.", "The ground state's moments on plutonium are the spins alone, without the orbital moments that spin–orbit coupling brings. The real moments on plutonium, and their order, may be quite different, or they may vanish.", "The magnetic order is undecided, since the lowest states are too close to rank with confidence.", "A distortion to a lower symmetry shifts atoms by up to 0.01 Å, which is averaged out in the structure that is given."], "on_the_method": {"known_error": "We have no test on magnets or on bands as narrow as its electrons' and holes', whose masses depend strongly on the functional, and whose real carriers often hop as small polarons."}}, "run_times": {"this_property": ["r²SCAN single point with band energies, 5 runs (11 atoms, 180 k-points, spin-polarised): from 33 s (bands at 155 k-points) to 1.8 min (bands at 320 k-points) on 16 vCPUs, summing to 5.5 min.", "BoltzTraP2, band interpolation and Boltzmann transport (11 atoms, 4 bands, 225 irreducible k-points): 3 s on 4 vCPUs (AMD EPYC).", "Together these used 88 vCPU-minutes."]}}